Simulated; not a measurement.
{"formula": "AcNpTiO6", "space_group": "P312", "property": "effective masses", "method": {"name": "r²SCAN without spin–orbit coupling or phonons, as the bare bands' conductivity masses, averaged over each edge's carriers at 300 K", "program": "The DFT code and BoltzTraP2 26.3.1"}, "notes": ["A carrier's mass is the harmonic mean over directions.", "The distance to the next band is the least at one k-point, among the states within 0.1 eV of the edge.", "A density-of-states mass is that of one band with both spins which would hold as many carriers.", "The moments are held in their order, which a real crystal may have lost at 300 K. Another order, even of nearly the same energy, can halve or double a heavy mass.", "In reality an actinide's 5f bands are much changed by spin–orbit coupling and by correlation, which are left out, so the figures for any edge that is made of them are only a rough guide.", "Coordinates of k are in the reciprocal axes of the conventional cell.", "The remaining notes are on the crystal's structure and ground state.", "A partly filled 5f shell has several states in r²SCAN, and a calculation can end in one that is up to 0.1 eV per atom above the lowest, with another gap and another ranking of the magnetic orders.", "The ground state's moments on neptunium are the spins alone, without the orbital moments that spin–orbit coupling brings. The real moments on neptunium, and their order, may be quite different, or they may vanish.", "r²SCAN puts the filled 5f levels of neptunium too high and the empty ones too low, so the real gap may be much wider than r²SCAN's, as it was by 1.5 to 2 eV in our tests of three dioxides.", "The ground state's two gaps alone don't show whether spin–orbit coupling has inverted the bands.", "With spin–orbit coupling a gap in r²SCAN is usually too narrow, unless the bands are inverted, so it needn't be nearer the real one than the gap without.", "r²SCAN can choose the wrong magnetic order, or give one to a crystal that really has none."], "caution": "Some of these results are doubtful; see the notes after them.", "structure": {"cell": {"a": 5.476, "c": 5.276}, "sites": [["Ac", "1a", 0, 0, 0], ["Np", "1d", "1/3", "2/3", 0.5], ["Ti", "1f", "2/3", "1/3", 0.5], ["O", "6l", 0.3827, 0.0206, 0.2904]], "relaxed_in": "r²SCAN", "starting_structure": "a calculated one from the Alexandria database"}, "values": {"electron_mass_mₑ": 5.6, "electron_masses_by_direction_mₑ": {"in the ab plane": 4.3, "along c": 14}, "electron_density_of_states_mass_mₑ": 7.6, "effective_density_of_conduction_states_at_300_K_per_cm3": 5.3e+20, "conduction_bottom_at": "M", "distance_to_the_next_conduction_band_of_its_spin_eV": 0.1, "distance_to_the_conduction_bottom_of_the_other_spin_eV": 0.56, "hole_mass_mₑ": 14, "hole_masses_by_direction_mₑ": {"in the ab plane": 11, "along c": 31}, "hole_density_of_states_mass_mₑ": 5.4, "effective_density_of_valence_states_at_300_K_per_cm3": 3.1e+20, "valence_top_at": "A", "distance_to_the_next_valence_band_of_its_spin_eV": 0.48, "distance_to_the_valence_top_of_the_other_spin_eV": 1.89}, "ground_state": {"method": "r²SCAN", "program": "dft", "energy_above_hull_meV_per_atom": 67, "magnetic_order": "ferromagnetic", "kind_of_order_is_decided_in_this_method": false}, "notes_on_the_results": {"notes": ["Spin–orbit coupling, which is left out, takes much of r²SCAN's gap, so the real masses may be far from these, and even several times lighter.", "HSE06 puts the conduction bottom near k = (0.25, 0, 0), so the electrons' masses may differ from these.", "The gap of these bands, 0.81 eV, is well under HSE06's, 2.94, so their edges may be other states than the real ones, or have other shapes.", "The remaining notes are on the crystal's structure and ground state.", "The magnetic order is undecided, since the lowest states are too close to rank with confidence.", "The gap depends on the order: in r²SCAN and on the same k-points, another state, with opposed spins and no net moment, has a gap that is 0.07 eV wider."], "on_the_method": {"known_error": "We have no test on magnets or on bands as narrow as its electrons' and holes', whose masses depend strongly on the functional, and whose real carriers often hop as small polarons."}}, "run_times": {"this_property": ["r²SCAN single point with band energies, 4 runs (9 atoms, 392 k-points, spin-polarised): from 22 s (bands at 320 k-points) to 46 s (bands at 223 k-points) on 16 vCPUs, summing to 2.3 min.", "BoltzTraP2, band interpolation and Boltzmann transport (9 atoms, 5 bands, 248 irreducible k-points): 7 s on 4 vCPUs (Intel Xeon).", "Together these used 38 vCPU-minutes."]}}